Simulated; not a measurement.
{"formula": "Sc2Cu2Ga", "space_group": "P4/mbm", "property": "Bader charges", "method": {"name": "r²SCAN, with Bader's analysis of the density", "program": "our DFT code", "known_error": "In our tests on over 100 crystals, our DFT code's and VASP's mean charges of an element differed by 0.01 e in the median, and by about 0.3 e at most, in perchlorates, where our DFT code's match a calculation with all the electrons."}, "notes": ["A Bader charge is not an oxidation state: in a salt it's usually smaller, and in an alloy it also counts how the atoms share the space.", "Our own script averages the atoms' charges, and gives any maximum of the density on a bond between two like atoms of a non-metal or metalloid to those atoms.", "Electrons between the atoms, as in an electride, count as an atom's unless the density has a maximum there."], "values": {"mean_charges_e": {"Sc": 1.54, "Cu": -1.17, "Ga": -0.73}, "mean_basin_volumes_Å3": {"Sc": 11.3, "Cu": 19.2, "Ga": 22.7}}, "structure": {"cell": {"a": 6.928, "c": 3.49}, "sites": [["Sc", "4g", 0.1725, 0.6725, 0], ["Cu", "4h", 0.3746, 0.8746, 0.5], ["Ga", "2b", 0, 0, 0.5]], "relaxed_in": "r²SCAN", "starting_structure": "a calculated one from the Alexandria database"}, "ground_state": {"method": "r²SCAN", "program": "our DFT code", "energy_above_hull_meV_per_atom": 47, "magnetic_order": "none"}, "run_times": {"this_property": ["Our DFT code, r²SCAN single point with Bader charges (10 atoms, 504 k-points): 27 s on 4 vCPUs (AMD EPYC)."]}}